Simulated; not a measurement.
{"formula": "MnCoIr2", "space_group": "I-4m2", "property": "altermagnetism and spin splitting", "method": {"name": "r²SCAN", "program": "dft", "known_error": "Its classing of a given order agreed with a second analysis for all 137 antiferromagnets in our tests, so it is as sure as the calculated order and structure."}, "notes": ["The values leave out spin–orbit coupling.", "The remaining notes are on the crystal's structure and ground state.", "r²SCAN puts the magnetic metals Cr, Fe and Co too low in energy beside many of their compounds, so one that has been made can seem unstable, most of all where that element is among its competing phases.", "A non-collinear magnetic order, of which none was calculated, may be lower.", "r²SCAN can give a metal moments that are too large, or that the real one lacks, and can choose the wrong order."], "caution": "The crystal's structure or ground state is in some doubt; see the notes after the results.", "structure": {"cell": {"a": 3.701, "c": 7.702}, "sites": [["Mn", "2a", 0, 0, 0], ["Co", "2c", 0, 0.5, 0.25], ["Ir", "2b", 0, 0, 0.5], ["Ir", "2d", 0, 0.5, 0.75]], "relaxed_in": "r²SCAN", "starting_structure": "a calculated one from the Alexandria database"}, "values": {"is_altermagnet": false, "largest_spin_moment_within_a_sphere_μB": 3.43}, "ground_state": {"method": "r²SCAN", "program": "dft", "energy_above_hull_meV_per_atom": 119, "magnetic_order": "antiferromagnetic"}, "notes_on_the_results": {"notes": ["In the calculated order, spins are opposed in half of the Co–Mn pairs at 2.67 Å and in none of the Co–Co pairs at 3.70 Å. The real crystal's pattern can be another.", "It isn't an altermagnet, since a translation takes one spin's atoms to the other's, which makes the two spins' bands the same at every k-point. None of the orders that were searched is one.", "The remaining notes are on the crystal's structure and ground state.", "In its magnetic order, a distortion strains the crystal by up to 2.2% and shifts atoms by up to 0.03 Å, which is averaged out in the structure that is given."]}}